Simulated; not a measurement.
{"material": "amorphous Sb₃₁Ge₂₀S₄₉", "family": "infrared chalcogenide glasses", "design": {"base": "S", "second": "Sb", "second_percent": 31, "third": "Ge", "third_percent": 20, "fourth": null, "fourth_percent": 0}, "nominal_atomic_percent": {"Ge": 20.0, "S": 49.0, "Sb": 31.0}, "method": "One cell of this glass, which learned potentials quenched from the melt and DFT then relaxed. One cell's values scatter about the glass's. The melts were cooled under a load, which was chosen to bring six trial glasses near their measured densities. So fast a quench leaves more disorder than a real glass has, and the composition may really crystallise or unmix. VASP then calculated the cells in r²SCAN+rVV10 at one k-point, without spin. A cell counts as relaxed if no force is over 0.15 eV/Å. A learned potential proposes how the ions follow a strain or a field, and directions in which it slides are pinned. That can leave one cell's modulus a fifth too high. The moduli are Voigt's averages, an upper bound. Neighbours are counted within 0.4 Å of the sum of their covalent radii but not across four-membered rings, and their means are over the atoms. The mean bond length averages each kind of bond's median. The formation energy is from the elements' crystals and molecules, whose runs had their own cutoff and k-meshes, with no correction. The electrons' responses are plain r²SCAN's. The spectrum is of independent electrons on a finer mesh, with the empty bands raised by HSE06's shift. Tauc's line is fitted where α is 100,000 to 400,000 per cm. The index is at 1550 nm, from that spectrum alone. The index leaves out the defects' absorption, below the Tauc gap or under 0.25 eV in r²SCAN. A nearly gapless cell's index can be a fifth from the others'.", "check_against_measurements": {"summary": "Against measurements on chalcogenide films and glasses, this method's mean error, and its root-mean-square error in a change, were: density 3% low and 4% (32 cases, and 1 with no value); Young's modulus 14% low and 20% (32 cases); index 7% high and 11% (18 cases); dielectric constant κ 4% high and 24% (8 cases, and 2 with no value); Tauc gap 22% low and 29% (27 cases). Over amorphous materials of all sorts, they were 1% high and 2% for 50 bond lengths, and 1% high and 13% for 53 coordination numbers. Between like materials the Tauc gap did no better than predicting no change. There were too few cases to judge dielectric constant κ. No formation energy or thermal conductivity was compared.", "properties": {"density": {"bar": "met", "least_change_taken_as_resolved": "10%"}, "Young's modulus": {"bar": "missed, with an error in a change of 20%, against a bar of 13% and 44% for predicting no change", "least_change_taken_as_resolved": "22%"}, "refractive index": {"bar": "missed, with an error in a change of 11%, against a bar of 3.5% and 22% for predicting no change", "least_change_taken_as_resolved": "13%"}, "mean bond length": {"bar": "missed, with an error in a change of 2.7% among films, against a bar of 2% and 22% for predicting no change", "least_change_taken_as_resolved": "4%"}, "mean coordination number": {"bar": "missed, with an error in a change of 13% (15% among films), against a bar of 10% and 69% for predicting no change", "least_change_taken_as_resolved": "17%"}}, "failed": {"Tauc gap, between like materials": "an error in a change of 29%, against a bar of 9% and 24% for predicting no change"}}, "atoms_in_the_cell": {"Ge": 20, "S": 48, "Sb": 30}, "density_g_per_cm3": 4.107, "youngs_modulus_gpa": 24.74, "mean_coordination": 2.735, "mean_bond_length_angstrom": 2.47, "formation_energy_ev_per_atom": -0.142, "refractive_index": 3.251, "tauc_gap_ev": 0.996, "bulk_modulus_gpa": 18.282, "shear_modulus_gpa": 9.706, "hse06_gap_between_levels_at_gamma_ev": 0.803, "failures": ["It gave no response to a field. Its ε∞ was very uneven or far too large, as a level in the gap can make it, and is left out."], "structure_from_the_learned_potential": {"cubic_cell_side_angstrom": 13.815, "positions_angstrom": {"Ge": [[1.76, 4.179, 9.74], [3.938, 9.766, 7.887], [10.317, 11.185, 9.991], [5.0, 0.077, 6.41], [9.395, 6.0, 4.527], [1.9, 12.306, 6.729], [13.373, 13.575, 4.17], [12.276, 13.173, 7.542], [11.811, 12.36, 11.547], [11.262, 8.253, 11.433], [2.043, 2.029, 12.286], [0.203, 5.487, 7.521], [6.168, 0.332, 2.807], [8.504, 5.663, 1.15], [6.281, 3.598, 6.237], [13.406, 4.692, 1.985], [11.908, 10.92, 13.516], [8.672, 3.72, 5.235], [5.448, 7.913, 13.281], [5.886, 7.411, 5.936]], "S": [[10.591, 9.024, 9.429], [8.09, 11.273, 10.872], [3.506, 7.606, 0.507], [4.413, 8.261, 4.06], [6.11, 10.287, 8.154], [1.605, 13.75, 5.035], [10.582, 6.161, 11.689], [10.27, 9.397, 13.071], [8.084, 3.489, 1.826], [13.025, 11.669, 3.091], [3.342, 13.382, 8.018], [13.068, 4.645, 5.69], [13.808, 1.082, 12.445], [11.713, 0.262, 5.576], [2.47, 5.576, 3.078], [7.319, 6.048, 8.559], [11.607, 3.797, 0.892], [13.513, 8.457, 11.475], [13.743, 11.49, 7.428], [2.424, 2.113, 10.055], [3.504, 0.351, 12.79], [3.726, 11.315, 1.313], [0.337, 5.81, 0.19], [8.065, 6.997, 2.967], [9.576, 7.481, 6.223], [6.404, 10.814, 4.598], [7.221, 12.776, 1.265], [6.651, 9.404, 0.622], [11.235, 8.825, 2.596], [13.365, 4.66, 9.513], [10.299, 0.102, 12.197], [6.553, 1.087, 11.044], [2.308, 4.696, 7.63], [0.992, 8.938, 3.379], [4.6, 2.174, 5.631], [2.421, 10.244, 9.436], [10.321, 12.166, 7.974], [5.214, 5.341, 5.264], [4.911, 8.994, 11.348], [3.931, 7.567, 7.779], [0.051, 7.724, 7.576], [12.919, 0.994, 8.828], [13.272, 1.298, 2.615], [9.029, 3.452, 12.193], [2.958, 10.443, 5.993], [2.787, 5.482, 11.237], [2.736, 2.079, 1.85], [1.489, 11.332, 12.442]], "Sb": [[7.641, 1.721, 13.255], [2.026, 12.902, 0.483], [6.224, 3.884, 8.913], [0.303, 13.318, 10.564], [7.31, 13.443, 7.652], [1.812, 7.858, 9.36], [10.608, 2.145, 10.87], [2.453, 4.459, 13.493], [8.728, 11.566, 4.886], [1.117, 2.963, 3.491], [11.124, 12.541, 1.668], [5.369, 3.457, 13.296], [4.621, 12.441, 4.148], [12.127, 6.278, 3.951], [4.679, 6.369, 2.355], [6.029, 12.73, 10.139], [12.646, 9.119, 4.567], [5.089, 2.865, 2.332], [6.976, 5.82, 12.762], [7.033, 9.008, 10.125], [9.266, 10.476, 2.303], [9.894, 2.465, 3.223], [11.047, 6.141, 0.353], [9.792, 6.03, 8.232], [2.192, 7.333, 4.803], [5.643, 11.502, 13.629], [8.435, 2.046, 8.865], [0.351, 9.488, 13.647], [10.369, 3.372, 7.207], [8.132, 0.567, 4.548]]}}, "structure_relaxed_by_dft": {"cubic_cell_side_angstrom": 13.901, "positions_angstrom": {"Ge": [[1.815, 4.059, 9.532], [3.892, 9.85, 7.811], [10.555, 11.188, 10.107], [5.108, 0.17, 6.374], [9.279, 6.337, 5.12], [1.977, 12.478, 6.681], [13.423, 13.797, 4.219], [12.365, 13.206, 7.581], [11.974, 12.419, 11.7], [11.584, 8.299, 11.82], [2.334, 1.871, 12.092], [0.114, 5.455, 7.482], [6.321, 0.398, 2.154], [8.453, 5.994, 1.589], [6.053, 3.741, 6.37], [13.464, 4.807, 1.306], [12.077, 11.074, 13.76], [8.498, 4.043, 5.617], [5.557, 7.818, 13.11], [5.969, 7.469, 5.474]], "S": [[11.161, 9.059, 9.738], [8.295, 11.15, 10.826], [3.563, 7.44, 0.101], [4.278, 8.407, 4.075], [6.096, 10.346, 8.027], [1.566, 0.129, 5.101], [10.871, 6.239, 12.072], [10.485, 9.508, 13.339], [7.992, 3.756, 2.046], [13.054, 11.836, 3.23], [3.5, 13.428, 7.997], [12.91, 4.635, 5.755], [0.285, 0.941, 12.499], [11.732, 0.303, 5.686], [2.234, 5.919, 2.718], [6.963, 5.984, 8.709], [11.374, 3.866, 0.981], [13.826, 8.283, 12.114], [0.036, 11.617, 7.452], [2.426, 1.938, 9.818], [3.769, 0.19, 12.688], [4.012, 11.453, 1.425], [0.105, 4.359, 13.005], [7.811, 7.294, 3.634], [9.398, 7.692, 6.94], [6.34, 10.989, 4.466], [7.587, 12.475, 1.177], [6.768, 9.203, 0.504], [11.25, 8.902, 2.924], [13.531, 4.653, 9.545], [10.565, 0.149, 12.394], [6.999, 0.845, 11.35], [2.204, 4.608, 7.402], [0.761, 9.026, 3.828], [4.528, 2.245, 5.659], [2.455, 10.308, 9.441], [10.489, 12.036, 8.031], [4.998, 5.363, 5.196], [5.079, 8.974, 11.21], [3.805, 7.632, 7.802], [0.043, 7.697, 7.588], [12.943, 0.873, 9.006], [13.211, 1.418, 2.647], [9.18, 3.447, 12.319], [3.029, 10.64, 5.894], [3.093, 5.302, 10.855], [2.547, 2.369, 1.506], [1.701, 11.285, 12.64]], "Sb": [[7.857, 1.784, 13.643], [2.29, 13.003, 0.432], [5.987, 3.774, 9.117], [0.379, 13.264, 10.609], [7.48, 13.789, 7.631], [1.874, 7.878, 9.386], [10.787, 2.157, 11.006], [2.512, 4.341, 13.157], [8.627, 11.819, 4.861], [0.948, 3.263, 3.185], [11.155, 12.647, 1.806], [5.59, 3.469, 13.186], [4.79, 12.802, 3.923], [11.833, 6.394, 4.16], [4.592, 6.226, 2.116], [6.365, 12.74, 10.145], [12.526, 9.014, 5.06], [4.861, 3.219, 2.076], [7.225, 5.806, 12.983], [7.102, 8.97, 9.848], [9.294, 10.539, 2.388], [9.75, 2.828, 3.595], [11.194, 6.302, 0.737], [9.462, 6.101, 8.822], [2.212, 7.292, 4.822], [5.889, 11.364, 13.693], [8.413, 2.135, 9.2], [0.461, 9.675, 0.161], [10.234, 3.629, 7.533], [7.905, 0.681, 4.301]]}}, "run_times": ["melt and quench on a learned NEP in LAMMPS, and an anneal on PET-MAD-S 1.6, 6 runs (98 to 102 atoms): 1,419 to 1,705 s each on 4 vCPUs (AMD EPYC).", "r²SCAN+rVV10 relaxation in VASP, 6 runs (98 to 102 atoms): 1,032 to 5,428 s each on 16 vCPUs (AMD EPYC, Intel Xeon).", "r²SCAN response to a field in VASP, 3 runs (98 to 102 atoms): 2,212 to 3,683 s each on 16 vCPUs (AMD EPYC).", "r²SCAN+rVV10 force constants in VASP, 3 runs (98 to 102 atoms): 479 to 720 s each on 16 vCPUs (AMD EPYC).", "r²SCAN+rVV10 elastic constants in VASP, 6 runs (98 to 102 atoms): 884 to 1,763 s each on 16 vCPUs (AMD EPYC).", "HSE06 levels in VASP, 4 runs (98 to 102 atoms): 166 to 223 s each on 16 vCPUs (AMD EPYC).", "r²SCAN optical spectrum in VASP, 4 runs (98 to 102 atoms): 369 to 754 s each on 16 vCPUs (AMD EPYC, Intel Xeon).", "r²SCAN response to a field in VASP, with no result: 8,094 s on 16 vCPUs (AMD EPYC)."]}